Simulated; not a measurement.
{"series": "A molecule parts over two of the surface's atoms (the proton's relay: none; the surface: bare amorphous InGaZnO₄; the atoms to which its halves are drawn: Ga and O)", "what_changes": "the etchant", "about": "These values are gathered from the members' own records, and the series may have further members that aren't given here. A pair of members is compared in the methods that have both. The methods disagree on it if two put it in opposite orders, each by more than any stated margin, and it's otherwise too close to tell if one is within that margin. Signs are counted likewise. A percentage is null where the mean size is within the margin. Agreement between methods doesn't show that they're right.", "quantities": [{"quantity": "the reaction energy, in eV", "methods_and_checks": ["Plane-wave PAW DFT on slabs in the DFT code, with no zero-point terms. A learned potential proposed the structures, r²SCAN+rVV10 converged them, and any other method is a single point on those. This sort of step hasn't been checked against measurements. Where 17 saddles from the same search were set against experiments, mostly for small molecules on silicon and metals, r²SCAN+rVV10's energy from the gas was off by 0.38 eV on average (70% of their mean size), and too low in 16. RPBE has no dispersion term, so can put a state that dispersion binds, as it does a large adsorbed molecule, far too high. The methods' agreement is therefore also counted without it."], "members": [{"member": "HBr", "note": "Its own record lists a doubt. Its path ends as Br (on 2 Zn) + H (on 1 O).", "r²SCAN+rVV10": -2.82, "HSE06-D3(BJ)": -2.88, "rev-vdW-DF2": -2.47, "RPBE": -1.98, "ωB97M-V": -2.86}, {"member": "HCl", "note": "Its own record lists a doubt. Its path ends as Cl (on 2 Zn) + H (on 1 O).", "r²SCAN+rVV10": -2.61, "HSE06-D3(BJ)": -2.63, "rev-vdW-DF2": -2.28, "RPBE": -1.82, "ωB97M-V": -2.66}, {"member": "HF", "note": "Its own record lists a doubt. Its path ends as F (on 1 Ga) + H (on 1 O). It's to the lowest product found, which is at another bond or site than the path. The path's own is -1.83 eV in r²SCAN+rVV10. The lowest product also has In64–O72 formed, which its energy includes. r²SCAN+rVV10 chose that product, and in RPBE the record's other one is lower.", "r²SCAN+rVV10": -1.96, "HSE06-D3(BJ)": -1.66, "rev-vdW-DF2": -1.49, "RPBE": -0.81, "ωB97M-V": -1.89}], "agreement": {"margin": 0.03, "all methods but RPBE": {"on_each_member's_sign": {"agree": 3, "disagree": 0}, "on_each_pair's_order": {"agree": 3, "disagree": 0}}, "all methods": {"on_each_member's_sign": {"agree": 3, "disagree": 0}, "on_each_pair's_order": {"agree": 3, "disagree": 0}}, "HSE06-D3(BJ) against r²SCAN+rVV10": {"on_each_member's_sign": {"agree": 3, "disagree": 0}, "on_each_pair's_order": {"agree": 3, "disagree": 0}, "mean_difference": 0.0733, "mean_absolute_difference_as_percent_of_the_mean_size": 5.1, "mean_absolute_difference_in_changes_between_members_as_percent_of_their_mean_size": 41.9}, "rev-vdW-DF2 against r²SCAN+rVV10": {"on_each_member's_sign": {"agree": 3, "disagree": 0}, "on_each_pair's_order": {"agree": 3, "disagree": 0}, "mean_difference": 0.383, "mean_absolute_difference_as_percent_of_the_mean_size": 15.6, "mean_absolute_difference_in_changes_between_members_as_percent_of_their_mean_size": 16.3}, "ωB97M-V against r²SCAN+rVV10": {"on_each_member's_sign": {"agree": 3, "disagree": 0}, "on_each_pair's_order": {"agree": 3, "disagree": 0}, "mean_difference": -0.00667, "mean_absolute_difference_as_percent_of_the_mean_size": 2.2, "mean_absolute_difference_in_changes_between_members_as_percent_of_their_mean_size": 14.0}, "RPBE against r²SCAN+rVV10": {"on_each_member's_sign": {"agree": 3, "disagree": 0}, "on_each_pair's_order": {"agree": 3, "disagree": 0}, "mean_difference": 0.927, "mean_absolute_difference_as_percent_of_the_mean_size": 37.6, "mean_absolute_difference_in_changes_between_members_as_percent_of_their_mean_size": 41.9}}}, {"quantity": "the adsorption energy, in eV", "methods_and_checks": ["Plane-wave PAW DFT on slabs in the DFT code, with no zero-point terms. A learned potential proposed the structures, r²SCAN+rVV10 converged them, and any other method is a single point on those. This sort of step hasn't been checked against measurements. Where 17 saddles from the same search were set against experiments, mostly for small molecules on silicon and metals, r²SCAN+rVV10's energy from the gas was off by 0.38 eV on average (70% of their mean size), and too low in 16. RPBE has no dispersion term, so can put a state that dispersion binds, as it does a large adsorbed molecule, far too high. The methods' agreement is therefore also counted without it."], "members": [{"member": "HCl", "note": "Its own record lists a doubt.", "r²SCAN+rVV10": -0.53, "HSE06-D3(BJ)": -0.51, "rev-vdW-DF2": -0.4, "RPBE": -0.04, "ωB97M-V": -0.43}, {"member": "HF", "note": "Its own record lists a doubt.", "r²SCAN+rVV10": -0.87, "HSE06-D3(BJ)": -0.75, "rev-vdW-DF2": -0.71, "RPBE": -0.36, "ωB97M-V": -0.79}], "agreement": {"margin": 0.03, "all methods but RPBE": {"on_each_member's_sign": {"agree": 2, "disagree": 0}, "on_each_pair's_order": {"agree": 1, "disagree": 0}}, "all methods": {"on_each_member's_sign": {"agree": 2, "disagree": 0}, "on_each_pair's_order": {"agree": 1, "disagree": 0}}, "HSE06-D3(BJ) against r²SCAN+rVV10": {"on_each_member's_sign": {"agree": 2, "disagree": 0}, "on_each_pair's_order": {"agree": 1, "disagree": 0}, "mean_difference": 0.07, "mean_absolute_difference_as_percent_of_the_mean_size": 10.0, "mean_absolute_difference_in_changes_between_members_as_percent_of_their_mean_size": 29.4}, "rev-vdW-DF2 against r²SCAN+rVV10": {"on_each_member's_sign": {"agree": 2, "disagree": 0}, "on_each_pair's_order": {"agree": 1, "disagree": 0}, "mean_difference": 0.145, "mean_absolute_difference_as_percent_of_the_mean_size": 20.7, "mean_absolute_difference_in_changes_between_members_as_percent_of_their_mean_size": 8.8}, "ωB97M-V against r²SCAN+rVV10": {"on_each_member's_sign": {"agree": 2, "disagree": 0}, "on_each_pair's_order": {"agree": 1, "disagree": 0}, "mean_difference": 0.09, "mean_absolute_difference_as_percent_of_the_mean_size": 12.9, "mean_absolute_difference_in_changes_between_members_as_percent_of_their_mean_size": 5.9}, "RPBE against r²SCAN+rVV10": {"on_each_member's_sign": {"agree": 2, "disagree": 0}, "on_each_pair's_order": {"agree": 1, "disagree": 0}, "mean_difference": 0.5, "mean_absolute_difference_as_percent_of_the_mean_size": 71.4, "mean_absolute_difference_in_changes_between_members_as_percent_of_their_mean_size": 5.9}}}]}